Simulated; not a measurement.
{"property": "capture of carriers at a defect's level", "host": "3C-SiC", "formula": "SiC", "space_group": "F-43m", "defect": "an interstitial Si", "symbol": "Si_i", "level": "(+1/0)", "series": ["Capture at the levels of Si_i in 3C-SiC", "Capture at the (+1/0) level of Si_i in 3C-SiC, alone and with a neighbouring defect", "Capture at the (+1/0) level of interstitials in 3C-SiC", "Capture at the (+1/0) level of interstitial Si, in several hosts"], "method": "Every value is calculated by DFT, and not measured, in our plane-wave PAW DFT code. Each is under its method's name: the screened hybrid HSE06; DD-r²SCAN, which is r²SCAN with a share of 1/ε∞ = 0.153 of unscreened exact exchange; the middle-range hybrid HISS; or plain r²SCAN, whose gap is too narrow. The cell has 216 sites, on r²SCAN's lattice, with a shifted 2×2×2 k-mesh and smooth cutoffs centred on 390 eV (HSE06, DD-r²SCAN, HISS and r²SCAN). Each charge's start came from a search of many sites, shapes and spins in r²SCAN and HSE06. HSE06 relaxed those starts. To find two states that a downhill path joins, one charge's structure is then given the other charge and relaxed. Each method relaxed both states at those spins, and followed each along the line through the minima, with closed shells kept unpolarised. Lower electronic states were searched for at both minima's structures, and not at the other points. The points take a looser SCF tolerance than the default, which moved a test's energy by under 0.2 meV. Where the carrier leaves its orbital on the defect, the difference of the two curves is extended as a straight line. Levels have Kumagai and Oba's correction (Phys. Rev. B 89, 195205), and count from that method's own band edges. The ions beyond the cell are added, as a second vibration that a point charge displaces, to the relaxation energies, Huang–Rhys factors, light, barriers and cross-sections. Cross-sections follow Alkauskas, Yan and Van de Walle (Phys. Rev. B 90, 075202), on each method's anharmonic curves. All take HSE06's electron–phonon coupling with the bands within 26 meV of the edge, uncorrected for the cell's charge, and a point charge's Sommerfeld factor at HSE06's harmonic mean mass. That analysis is by our own code. There is no spin–orbit coupling, dispersion term, vibrational entropy or narrowing of the gap by vibrations.", "lab_check": {"result": "This kind missed most of the marks that were set before it was compared with measurements. Only its levels passed. The figures are HSE06's, mostly for Si, Ge and GaN, and no gate oxide or silicon nitride was checked.", "levels": "Passed in HSE06 and DD-r²SCAN, and missed in the other two. 55 of 57 were found, and missed by 0.13 eV on average (10% of the gap), and by up to 0.67. DD-r²SCAN's missed by 0.13, HISS's by 0.18 and r²SCAN's by 0.28. Differences within a host missed by 0.14 eV, which is 90% of their mean size, though those over 0.2 eV had the right sign in 93% of pairs. The only three in oxides (Ga₂O₃ and ZnO) were all about 0.4 eV too shallow (34 to 71% of their depth). HSE06's gaps of GaN and AlN are 8% too narrow, and the other hybrids' 5 to 16% too wide. Oxides' gaps may be further off.", "relaxation_energies": "Missed. 20 were too large by 0.17 eV on average (53% of the measured mean), as an offset and not a factor, and the other hybrids' were larger still. In GaN about 0.07 eV of that comes from how the measured ones are defined. Changes within a host were good to 28%, and those over 0.1 eV had the right sign in 96% of pairs. Ten phonon energies were 37% too low, largely as they leave out the ions beyond the cell.", "light": "Missed. All 16 energies were too low, by 0.45 eV on average (17%; DD-r²SCAN's missed by 12% and HISS's by 11%) and by up to 1.3 in ZnO, though changes over 0.2 eV within a host all had the right sign. Ten widths in GaN were within 11% on average, but their order was unreliable.", "cross_sections": "Missed badly. 30 of 44 got a value. The 16 that release under three times their relaxation energy were off by a median factor of 10, and by up to 10⁵. The other 14 were off by a median factor of about 6,000, and by up to 10¹⁰ or more, nearly all too low, as were all 7 at attractive centres.", "barriers": "Missed. The cross-sections' own had a value for only 11, which missed by 0.02 eV on average, or as much as their size. Of the 16 classical barriers on the curves, 8 were under 0.1 eV, and the rest were 0.12 to 2.3 eV. So a high barrier or a small cross-section here doesn't show that the real capture is slow."}, "known_error": "A random sample, of 69 levels of 25 defects, was repeated in HSE06 in a cell about twice as large, at one k-point. In gaps over 2 eV the levels moved by 0.3% of the gap on average, the relaxation energies by 1.5% of their mean and the barriers by 5% of theirs. In narrower gaps those were 1.3%, 7% and 27%, the last mostly in a few cases. Cross-sections typically moved under twofold, but at worst by over 10⁵ (in Ge). By the later, fuller set of those repeats, about one in nine distances between the minima, and one in seven Huang–Rhys factors, moved by 10% or more. Searching 26 crossings in all coordinates changed their barriers by about 20% of their mean, and lowered 5 by over 0.1 eV. In a small cell, VASP's HSE06 repeated 172 sums of the two relaxation energies to 0.3% of their mean in the wider gaps, and to 0.5% in the narrower. In one more it ended in another electronic state, and was 55% higher. A barrier that rests on an extended curve is rough. Searching 47 defects again, with three times the random moves, found a state that was over 0.1 eV lower at 5 of their 154 stable charges (3%), all in oxides.", "definitions": "Q is the mass-weighted distance along the straight line from the higher charge's minimum (x = 0) to the lower's (x = 1). A charge's relaxation energy is its energy at the other's structure above its own minimum. Its phonon energy is from the cell's curvature along Q about that minimum, and its Huang–Rhys factor counts the phonons in its relaxation. A barrier on the curves is the least classical energy at which the two states meet, with the carrier at its band's edge. Tunnelling or a crossing off the line can make a real activation energy far lower, and a repulsive centre's field adds to it. Marcus's is (released − λ)²/4λ, for the mean relaxation energy λ, where the two are within twofold. A capture is inverted if it releases more than the final charge's relaxation energy. Light's energies are vertical ones, between the level and that band's edge. They're given where they lie in the gap and both charges keep the carrier on the defect, and don't show that it glows. A width is at half height, for a Gaussian. It takes one vibration along the line for all those in the cell, and so is narrower than they would give wherever soft and stiff ones both take part. A cross-section is for direct capture by many phonons alone, into one final structure, and is the coefficient over √(3kT/m), with the density-of-states mass. It leaves out capture through excited or hydrogen-like states, other vibrations, Auger capture and light, so a real one can be far larger. The carrier is taken to be in its band, though many oxides trap holes by themselves. A host's atom between the sites, with an empty site beside it, has sometimes just swung aside by about 1 Å, with its bonds whole. A small v is a vacancy.", "notes_with_values_in_HSE06_unless_they_name_another_method": ["Some of these results are doubtful; see the notes after them."], "band_gap_eV": {"HSE06": 2.23, "DD-r²SCAN": 2.6, "HISS": 2.75, "r²SCAN": 1.72}, "level_above_valence_band_eV": {"HSE06": 1.52, "DD-r²SCAN": 1.71, "HISS": 1.9, "r²SCAN": 1.12}, "distance_between_the_minima_u½Å": {"HSE06": 0.68, "DD-r²SCAN": 0.71, "HISS": 0.73, "r²SCAN": 0.66}, "longest_move_of_an_atom_Å": {"HSE06": 0.05, "DD-r²SCAN": 0.05, "HISS": 0.06, "r²SCAN": 0.05}, "part_of_each_relaxation_energy_from_ions_beyond_the_cell_eV": 0.08, "states": [{"charge": 1, "net_spin_μB": 1, "structure_in_HSE06": "One Si lies between the sites, with 3 C at 1.75 to 1.95 Å and 4 Si at 2.13 to 2.48 Å. One Si lies between the sites, with 3 C at 1.77 to 1.98 Å and 4 Si at 2.13 to 2.37 Å. A 4-fold site of Si is empty, 1.11 Å from the Si and 1.18 Å from the Si. Those two atoms are 2.13 Å apart.", "relaxation_energy_eV": {"HSE06": 0.3, "DD-r²SCAN": 0.33, "HISS": 0.37, "r²SCAN": 0.28}, "phonon_energy_meV": {"HSE06": 64, "DD-r²SCAN": 65, "HISS": 67, "r²SCAN": 63}, "Huang_Rhys_factor": {"HSE06": 4.1, "DD-r²SCAN": 4.5, "HISS": 4.9, "r²SCAN": 3.8}}, {"charge": 0, "net_spin_μB": 0, "structure_in_HSE06": "One Si lies between the sites, with 3 C at 1.77 to 1.99 Å and 4 Si at 2.12 to 2.40 Å. One Si lies between the sites, with 3 C at 1.77 to 1.99 Å and 4 Si at 2.12 to 2.40 Å. A 4-fold site of Si is empty, 1.14 Å from the Si and 1.14 Å from the Si. Those two atoms are 2.12 Å apart.", "relaxation_energy_eV": {"HSE06": 0.28, "DD-r²SCAN": 0.3, "HISS": 0.33, "r²SCAN": 0.26}, "phonon_energy_meV": {"HSE06": 62, "DD-r²SCAN": 63, "HISS": 65, "r²SCAN": 60}, "Huang_Rhys_factor": {"HSE06": 3.9, "DD-r²SCAN": 4.2, "HISS": 4.5, "r²SCAN": 3.7}}], "electron_capture": {"reaction": "Si_i(+1) + e⁻ → Si_i(0)", "centre": "attractive", "energy_released_eV": {"HSE06": 0.7, "DD-r²SCAN": 0.89, "HISS": 0.85, "r²SCAN": 0.6}, "Marcus's_barrier_eV": {"HSE06": 0.15, "DD-r²SCAN": 0.26, "HISS": 0.18, "r²SCAN": 0.1}, "emitted_light_eV": {"HSE06": 0.43, "DD-r²SCAN": 0.59, "HISS": 0.52, "r²SCAN": 0.34}, "its_width_at_0_K_eV": {"HSE06": 0.33, "DD-r²SCAN": 0.35, "HISS": 0.36}, "absorbed_light_that_frees_the_carrier_eV": {"HSE06": 1.0, "DD-r²SCAN": 1.22, "HISS": 1.22, "r²SCAN": 0.88}, "no_cross_section": "No usable electron–phonon coupling was obtained."}, "hole_capture": {"reaction": "Si_i(0) + h⁺ → Si_i(+1)", "centre": "neutral", "energy_released_eV": {"HSE06": 1.52, "DD-r²SCAN": 1.71, "HISS": 1.9, "r²SCAN": 1.12}, "barrier_rests_on_an_extended_curve_in": "HSE06, DD-r²SCAN, HISS and r²SCAN", "barrier_on_the_curves_eV": {"r²SCAN": "0.7 to 1.2, by where the extension begins"}, "Marcus's_barrier_eV": {"HSE06": 1.32, "DD-r²SCAN": 1.53, "HISS": 1.73, "r²SCAN": 0.68}, "emitted_light_eV": {"HSE06": 1.22, "DD-r²SCAN": 1.38, "HISS": 1.54, "r²SCAN": 0.84}, "its_width_at_0_K_eV": {"HSE06": 0.34, "DD-r²SCAN": 0.38, "HISS": 0.4}, "absorbed_light_that_frees_the_carrier_eV": {"HSE06": 1.8, "DD-r²SCAN": 2.02, "HISS": 2.23, "r²SCAN": 1.38}, "doubts_on_the_cross_section": "In HSE06 the capture releases over three times its relaxation energy, where one vibration gives far too little, and other routes usually take over.", "direct_multiphonon_cross_section_at_300_K_cm²": {"HSE06": 7.2e-23, "DD-r²SCAN": 1.7e-23, "HISS": 2.7e-24}, "its_range_among_the_hybrids_in_decades": 1.4, "in_HSE06": {"coupling_eV_per_u½Å": 0.0063, "coupling_taken_at": "Si_i(+1)", "Sommerfeld_factor_at_300_K": 1.0, "coefficient_at_300_K_cm³_per_s": 6.4e-16, "cross_section_cm²": {"150 K": 5.9e-23, "450 K": 1.5e-22}, "its_activation_energy_near_300_K_eV": 0.03}}, "agreement_between_methods": {"the_level_lies": {"in the gap's upper half": "HSE06, DD-r²SCAN, HISS and r²SCAN"}, "the_lower_barrier_on_the_curves_is": {"the electron's": "HSE06, DD-r²SCAN and HISS"}, "the_electron's_capture_is": {"inverted": "HSE06, DD-r²SCAN, HISS and r²SCAN"}, "the_hole's_capture_is": {"inverted": "HSE06, DD-r²SCAN, HISS and r²SCAN"}, "range_of_λ_among_the_hybrids_as_percent_of_its_mean": 19}, "atoms_in_HSE06": {"orbital_that_takes_the_carrier": "By Löwdin's projections at x = 0.5 and one k-point, which can make like atoms differ, it has 34% on Si1 (mostly p), and 6% on the half of the atoms that is furthest from the defect.", "bonds_and_near_distances_that_change_most_Å_from_+1_to_0": ["Si1–Si8 2.477 → 2.398", "Si7–Si1 2.477 → 2.398", "Si5–C4 1.999 → 1.958", "Si6–C3 1.999 → 1.958", "Si1–C4 1.952 → 1.987", "C3–Si1 1.952 → 1.987"], "columns": "atom | place at x = 0, in Å from the defect's middle | move to x = 1, in Å | moments at x = 0 and 1, in μB", "nearest_atoms": ["Si1 | 0.75 0.75 -0.11 | 0.01 0.01 -0.03 | 0.26 0.00", "Si2 | -0.76 -0.76 -0.18 | 0.02 0.02 0.04 | 0.03 0.00", "C1 | 1.28 1.28 1.48 | -0.01 -0.01 0.00 | 0.03 0.00", "C2 | -1.24 -1.24 1.46 | -0.01 -0.01 0.02 | 0.01 0.00", "C3 | -1.04 1.10 -0.80 | -0.04 0.00 -0.01 | 0.04 0.00", "C4 | 1.10 -1.04 -0.80 | 0.00 -0.04 -0.01 | 0.04 0.00", "Si3 | -2.34 -2.34 0.30 | 0.01 0.01 -0.01 | 0.00 0.00", "Si4 | 2.37 2.37 0.31 | -0.01 -0.01 -0.02 | 0.04 0.00", "Si5 | -0.07 -2.19 -1.94 | 0.01 0.00 0.01 | 0.01 0.00", "Si6 | -2.19 -0.07 -1.94 | 0.00 0.01 0.01 | 0.01 0.00", "Si7 | 2.24 0.06 -1.96 | -0.03 0.03 0.04 | 0.06 0.00", "Si8 | 0.06 2.24 -1.96 | 0.03 -0.03 0.04 | 0.06 0.00"]}, "curves_in_HSE06": {"columns": "x | Q in u½Å | the cell's energy in eV above its own minimum, of Si_i(+1) | of Si_i(0). Brackets mark a point that the curve leaves out, as one charge's electrons are changing their state there or before it, and a dash one that wasn't obtained.", "points": ["-3.49 | -2.36 | 2.593 | (3.448)", "-2.53 | -1.72 | 1.393 | (2.186)", "-1.64 | -1.11 | 0.594 | 1.262", "-0.79 | -0.53 | 0.138 | 0.601", "0.00 | 0.00 | 0.000 | 0.197", "0.25 | 0.17 | 0.014 | 0.112", "0.50 | 0.34 | 0.057 | 0.051", "0.75 | 0.51 | 0.127 | 0.013", "1.00 | 0.68 | 0.221 | 0.000", "1.83 | 1.24 | (0.435) | 0.150", "2.64 | 1.79 | – | 0.618", "3.43 | 2.33 | – | 1.416", "4.23 | 2.87 | – | 2.616"]}, "host_crystal": {"primitive_cell_Å": ["2.1783 -2.1783 0.0000", "-2.1783 0.0000 -2.1783", "2.1783 2.1783 0.0000"], "supercell_matrix": [[-3, 0, 3], [-3, 0, -3], [-3, -6, -3]], "nearest_image_Å": 13.1, "means_over_directions_in_r²SCAN": {"optical_permittivity": 6.55, "static_permittivity": 9.86, "mean_longitudinal_optical_phonon_meV": 121}, "masses_of_one_band_and_valley_in_HSE06": {"electron": {"density_of_states": 0.32, "harmonic_mean": 0.28}, "hole": {"density_of_states": 1.7, "harmonic_mean": 0.46}}}, "notes_on_the_results": {"notes_with_values_in_HSE06_unless_they_name_another_method": ["Si_i(+1) is never the lowest charge (a negative U), by at least 0.38 eV: +2 and 0 are equal at 1.90 eV from the valence band's edge.", "In r²SCAN the range of the hole's barrier includes an extension from a point at which two orbitals seem to mix, which tends to be too high.", "In r²SCAN the carrier changes its orbital on the defect between the minima. The curves keep to one orbital, so barriers beyond that change are less sure."]}, "run_times": ["HSE06 relaxation and search for lower electronic states in our DFT code, 3 runs (217 atoms): 26 to 32 s each on one H100.", "HSE06 in our DFT code: both charges' relaxations, the points of both curves, and the searches for lower electronic states (217 atoms): 241 s on one H100.", "HSE06 relaxation of the perfect supercell, and band edges in the primitive cell, in our DFT code (216 atoms): 14 s on one H200.", "HSE06 electron–phonon couplings with the band edges in our DFT code (217 atoms): 142 s on one H100.", "DD-r²SCAN in our DFT code: both charges' relaxations, the points of both curves, and the searches for lower electronic states (217 atoms): 299 s on one H100.", "DD-r²SCAN relaxation of the perfect supercell, and band edges in the primitive cell, in our DFT code (216 atoms): 19 s on one H200.", "HISS in our DFT code: both charges' relaxations, the points of both curves, and the searches for lower electronic states (217 atoms): 253 s on one H100.", "HISS relaxation of the perfect supercell, and band edges in the primitive cell, in our DFT code (216 atoms): 27 s on one H200.", "r²SCAN in our DFT code: both charges' relaxations, the points of both curves, and the searches for lower electronic states (217 atoms): 1,339 s on 32 vCPUs (AMD EPYC 9755).", "r²SCAN relaxation of the perfect supercell, and band edges in the primitive cell, in our DFT code (216 atoms): 22 s on 32 vCPUs (AMD EPYC)."]}